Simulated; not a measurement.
{"formula": "ZrB2", "space_group": "P6/mmm", "property": "relaxed structure and ground state", "method": {"name": "LDA", "program": "dft", "in_general": "The crystal is relaxed with density functional theory in a plane-wave PAW code, using LDA, the local density approximation, with spin. DFT starts from a learned potential's guess (PET-MAD or PET-OMat) where that lies near the starting structure, and from the starting structure too where the guess goes far. A few collinear magnetic orders are tried wherever a moment survives, and the relaxation keeps the starting symmetry unless such an order lowers it. All this is at 0 K, for perfectly ordered crystals, without zero-point energy, spin–orbit coupling, a Hubbard U or long-range dispersion forces.", "caveats": ["Its PAW files were made for PBE, and in tests two programs' LDA formation energies typically differed by 0.01 eV per atom, and by 0.02 in oxides."]}, "structure": {"cell": {"a": 3.133, "c": 3.488}, "sites": [["Zr", "1a", 0, 0, 0], ["B", "2d", "1/3", "2/3", 0.5]], "relaxed_in": "LDA", "starting_structure": "a measured one from the Crystallography Open Database", "before_relaxation": {"space_group": "P6/mmm", "cell": {"a": 3.165, "c": 3.52}, "sites": [["Zr", "1a", 0, 0, 0], ["B", "2d", "1/3", "2/3", 0.5]]}}, "values": {"volume_Å3_per_atom": 9.88, "density_g_per_cm3": 6.32, "formation_energy_eV_per_atom": -1.083, "band_gap_eV": 0.0, "magnetic_order": "none"}, "measured": ["Measured at an unlisted temperature: a = 3.165 Å and c = 3.520 Å (Inorganic Materials (USSR) 8, 669, 1972; COD 1510856). The relaxed volume is 2.9% smaller."], "notes_on_the_results": {"notes": ["Relaxed ZrB₂: space group P6/mmm, 3 atoms in the primitive cell, 9.88 Å³ per atom, 6.32 g/cm³", "Neighbours: Zr has 12 B at 2.51 Å and 8 Zr (6 at 3.13 and 2 at 3.49 Å). B has 3 B at 1.81 Å and 6 Zr at 2.51 Å.", "Formation energy: −1.083 eV per atom, from ω-Zr (space group P6/mmm; LDA puts this form 15 meV per atom lower than hcp Zr) and α-rhombohedral B (space group R-3m).", "Magnetism: no moments. No lower state came from starting with parallel spins.", "Band gap (LDA): none, so it is a metal. Its electrons could fill whole bands, but these overlap the next by at least 1.14 eV. The density of states at the Fermi level, averaged over about 0.1 eV, is 0.09 per eV per atom."]}, "run_times": {"this_calculation": ["LDA single point, 4 runs (3 atoms): from 1 s (1,210 k-points, light settings) to 2 s (1,210 k-points, spin-polarised, light settings) on 4 vCPUs, summing to 6 s.", "LDA relaxation, 2 runs (3 atoms): 5 s (1,584 k-points, 5 steps) and 12 s (8,379 k-points, 6 steps) on 4 vCPUs (AMD EPYC).", "LDA single point with band energies (3 atoms, 1,859 k-points, bands at 500 k-points): 3 s on 4 vCPUs (AMD EPYC).", "Together these used 1.7 vCPU-minutes."]}}